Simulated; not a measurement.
{"kind": "a ferroelectric domain wall's energy and its barrier to moving", "material": "Hf₀.₅Zr₀.₅O₂ (ordered, in planes that alternate along c)", "phase": "the polar orthorhombic phase (Pca2₁), with its long axis a, its polar and spacer layers of oxygen stacked along b, and its polar axis c. Its non-polar parent is taken as the cubic fluorite", "condition": "a bulk crystal strained across its polar axis, by −1% in both directions, with c relaxed, as in a film", "wall": "180° wall on (100), with the tetragonal pattern kept and the polar layers shifted by half a cell", "domains": "B is A under the operation (a,−b,−c) about a cation's site of the cubic fluorite. The tetragonal pattern is the oxygen columns' alternating shift along a.", "route": "As the wall moves, each oxygen stays within its own tetrahedron of cations.", "method": "Plane-wave PAW DFT at 0 K, with no applied field and no zero-point energy, in our DFT code, whose builds are named with the runs below. The main method is r²SCAN+rVV10, on whose forces the structures were relaxed. The periodic cell has 120 sites and two walls, and is 52 Å long. Its first two vectors are the single domain's, and its third was free, under that domain's own stress, so that the energies are enthalpies. The two domains were joined at a plane and relaxed, from 1 start. The learned potential PET-MAD then relaxed 15 shaken or shifted copies of one wall, and DFT tried 1 of the other forms that it found. The step is a climbing elastic band of 11 images, on which one wall moves by 2.60 Å to its next like place, everywhere at once. PET-MAD relaxed 4 starting paths, and DFT 1 of them, with steps that the potential proposed. For those starts and steps, a rough term for long-range electric fields was added to the potential. All that was done again in r²SCAN and PBEsol, each from its own relaxed crystal. The values in LDA and HSE06 are single points on the main method's structures, stretched to each one's own lattice, which tend to agree better than separate relaxations would. Our DFT code's energies are on a 4×4×1 k-mesh through Γ, where the relaxations had it shifted, at a cutoff of 540 eV (510 in HSE06). Its search for lower electronic states was on for each of those points, which were closed shells, without spin. A real wall moves far more easily, by small nuclei and with the help of heat.", "numerical_checks": "In a few early wurtzites and PbTiO₃, VASP's wall energies and barriers on the same structures lay within 3% of these. In 19 walls a search three times as wide changed no energy by over 0.1%, and lowered no barrier by over 3.4 mJ/m² (7%). In short cells of 17 wurtzites and PbTiO₃ the RPA's wall energies lay 3 to 14% over r²SCAN's, and its barriers within 9%. In AgI, CuI and CuBr its energies were 25 to 290% higher, and its barriers up to 41%. In nine fluorites its energies lay within 3%, but for the Pbca wall's, which were about 10 mJ/m² (35 to 71%) lower, and its barriers were up to 54% higher. In longer cells GaN's values moved by under 1%, and the energy and barrier of PbTiO₃'s 90° wall by 1.5 and 11%.", "series": ["The 180° wall on (100), with the tetragonal pattern kept and the polar layers shifted by half a cell, moving so that each oxygen stays within its own tetrahedron of cations, in bulk Hf₀.₅Zr₀.₅O₂ (ordered, in planes that alternate along c) that is strained across its polar axis, changing the biaxial strain"], "lab_check": "No measured wall energy, barrier or binding energy was found for HfO₂ or ZrO₂, so these values are unchecked. Of the first twelve 180° walls calculated in Hf₀.₅Zr₀.₅O₂, the main method's lowest is the one that is locally Pbca, which is the one that has been imaged (PMC8814215). That is a weak test, since earlier calculations agree. A preprint's line scans find more La at two of HfO₂'s walls than in the domains (arXiv:2603.15041), and our mark, set beforehand, was that La paired with a vacancy binds by over 0.05 eV at more than half of the walls. It does so at four of the six that were calculated, one of them by only 0.07 eV, and the other two give no binding, since the vacancy hops. That too is weak, as it tests only a sign, and our rule for telling a hop was settled after those runs.", "doubts": ["Some of these results are doubtful; see the notes after them."], "wall_energy_mJ_per_m2": {"r²SCAN+rVV10": 490.6, "r²SCAN": 441.9, "PBEsol": 458.4, "LDA": 507.9, "HSE06": 420.9}, "barrier_to_one_step_mJ_per_m2": {"r²SCAN+rVV10": 5.7, "r²SCAN": 9.5, "PBEsol": 5.4, "LDA": 2.8}, "frame": "The wall lies in the xy plane, with the domain A above it and B below, and a step moves it upwards, so that B grows. From the non-polar parent, A's cations are shifted against its anions towards +x, and B's towards −x, and at a 90° wall both towards +z as well. A row is a line of atoms along x.", "in_r²SCAN+rVV10": {"single_domain": {"lattice_Å": {"a": 5.198, "b": 4.989, "c": 5.096}, "tensile_stress_GPa": {"a": -5.0, "b": -4.9, "c": 0.0}, "change_of_polarisation_as_the_wall_passes_by_Berry_phases_µC_per_cm2": 114.2}, "expansion_across_the_wall_pm": 8, "offset_of_A's_cation_lattice_from_B's_along_x_and_y_pm": [-19, 1], "rows_across_the_wall": {"columns": "element, height above the wall (Å), shift along x (Å) from the middle of its four cations in the cubic parent", "rows": ["O -8.9 0.008", "O -8.9 0.567", "O -6.3 0.013", "O -6.3 0.537", "O -3.7 0.027", "O -3.7 0.469", "O -1.1 -0.021", "O -1.1 0.323", "O 1.5 -0.374", "O 1.5 0.002", "O 4.1 -0.484", "O 4.1 -0.027", "O 6.7 -0.544", "O 6.7 -0.012"]}, "bonds_and_charges": {"about": "An ion's neighbours are the counter-ions within 1.27 times the mean of its three shortest bonds.", "in_a_domain": {"Hf": {"ions_by_number_of_neighbours": {"7": 2}, "shortest_mean_longest_bond_Å": [2.023, 2.135, 2.216], "least_and_most_Bader_charge": [2.73, 2.73]}, "Zr": {"ions_by_number_of_neighbours": {"7": 2}, "shortest_mean_longest_bond_Å": [2.023, 2.15, 2.233], "least_and_most_Bader_charge": [2.69, 2.69]}, "O": {"least_and_most_Bader_charge": [-1.36, -1.34]}}, "within_2.9_Å_of_the_wall": {"Hf": {"ions_by_number_of_neighbours": {"7": 3}, "shortest_mean_longest_bond_Å": [2.019, 2.143, 2.413], "least_and_most_Bader_charge": [2.73, 2.73]}, "Zr": {"ions_by_number_of_neighbours": {"7": 3}, "shortest_mean_longest_bond_Å": [2.021, 2.159, 2.452], "least_and_most_Bader_charge": [2.69, 2.7]}, "O": {"least_and_most_Bader_charge": [-1.38, -1.32]}}, "the_same_at_the_top_of_the_step": {"O": {"least_and_most_Bader_charge": [-1.38, -1.34]}, "Hf": {"ions_by_number_of_neighbours": {"7": 2}, "shortest_mean_longest_bond_Å": [2.019, 2.157, 2.574], "least_and_most_Bader_charge": [2.73, 2.73]}, "Zr": {"ions_by_number_of_neighbours": {"7": 2}, "shortest_mean_longest_bond_Å": [2.033, 2.154, 2.349], "least_and_most_Bader_charge": [2.69, 2.7]}}}, "step": {"wall's_area_in_the_cell_Å2": 25.4, "images'_energies_meV": [0, 1, 3, 7, 9, 9, 7, 5, 3, 2, 1, 0, 0], "share_of_the_step's_dipole_by_formal_charges": [0.0, 0.03, 0.1, 0.18, 0.28, 0.36, 0.45, 0.55, 0.64, 0.74, 0.83, 0.92, 1.0], "furthest_move": "O, by 0.55 Å", "order": "The cell's 2 moving rows go partly out of step.", "field_that_would_tilt_every_image_below_the_start_to_first_order_MV_per_cm": 0.76}}, "in_r²SCAN": {"lattice_Å": {"a": 5.213, "b": 5.0, "c": 5.11}, "tensile_stress_GPa": {"a": -4.8, "b": -4.8, "c": 0.0}, "change_of_polarisation_as_the_wall_passes_by_Berry_phases_µC_per_cm2": 110.7}, "in_PBEsol": {"lattice_Å": {"a": 5.19, "b": 4.983, "c": 5.09}, "tensile_stress_GPa": {"a": -4.8, "b": -4.7, "c": 0.0}, "change_of_polarisation_as_the_wall_passes_by_Berry_phases_µC_per_cm2": 115.0}, "band_edges": {"about": "On the k-mesh, with the potentials lined up in the middles of the domains.", "r²SCAN+rVV10": {"gap_of_a_single_domain_eV": 4.523, "gap_of_the_cell_with_walls_eV": 4.472, "shifts_of_its_valence_and_conduction_edges_eV": [0.02, -0.03]}, "HSE06": {"gap_of_a_single_domain_eV": 5.64, "gap_of_the_cell_with_walls_eV": 5.601, "shifts_of_its_valence_and_conduction_edges_eV": [0.02, -0.02]}}, "structure_in_r²SCAN+rVV10": {"about": "The atoms within 5.5 Å of the plane where the domains were joined, in Å.", "cell": [[5.096, 0.0, 0.0], [0.0, 4.989, 0.0], [-0.002, 0.0, 52.143]], "atoms": ["Hf 0.044 0.077 -5.075", "Zr 2.612 2.414 -5.379", "O 1.799 4.040 -4.500", "O 4.312 4.026 -3.438", "O 1.335 1.410 -3.754", "O 3.893 1.420 -4.065", "Hf -0.002 2.406 -2.489", "Zr 2.596 0.041 -2.740", "O 1.600 3.544 -1.783", "O 4.103 3.559 -0.968", "O 1.208 1.134 -1.040", "O 3.808 1.158 -1.517", "Hf -0.124 0.048 0.114", "Zr 2.547 2.545 -0.116", "O 1.196 3.645 1.038", "O 3.731 3.628 1.502", "O 0.793 1.070 1.758", "O 3.383 1.013 0.902", "Hf -0.120 2.576 2.755", "Zr 2.448 -0.065 2.483", "O 1.126 3.914 3.770", "O 3.697 3.938 4.056", "O 0.659 1.538 4.459", "O 3.247 1.579 3.372", "Hf -0.116 -0.083 5.386", "Zr 2.442 2.573 5.072"]}, "notes_on_the_results": {"doubts": ["So flat a band is near the limit of its relaxation. "]}, "run_times": ["r²SCAN+rVV10 relaxation of the unit cell in our DFT code, with starts or steps proposed by the learned potential PET-MAD, and its Berry phases, 2 runs (12 atoms): 55 to 88 s each on 8 vCPUs (AMD EPYC).", "r²SCAN+rVV10 relaxations and elastic bands of a clean wall in our DFT code, with starts or steps proposed by the learned potential PET-MAD and a rough term for long-range fields (120 atoms): 5,143 s on 16 vCPUs (Intel Xeon).", "r²SCAN+rVV10 elastic band in our DFT code, repeated with more images, with starts or steps proposed by the learned potential PET-MAD (120 atoms): 1,543 s on 16 vCPUs (AMD EPYC).", "r²SCAN+rVV10 single points in our DFT code, with a search for lower electronic states (120 atoms): 2,072 s on 16 vCPUs (Intel Xeon).", "LDA relaxation of the unit cell in our DFT code, with starts or steps proposed by the learned potential PET-MAD, and its Berry phases, 2 runs (12 atoms): 55 to 106 s each on 8 vCPUs (AMD EPYC).", "LDA single points in our DFT code, with a search for lower electronic states (120 atoms): 162 s on 16 vCPUs (AMD EPYC).", "HSE06 relaxation of the unit cell in our DFT code, with starts or steps proposed by the learned potential PET-MAD, 2 runs (12 atoms): 60 to 95 s each on 8 vCPUs (AMD EPYC).", "HSE06 single points in our DFT code, with a search for lower electronic states (120 atoms): 118 s on one H100.", "r²SCAN relaxation of the unit cell in our DFT code, with starts or steps proposed by the learned potential PET-MAD, and its Berry phases, 2 runs (12 atoms): 61 to 98 s each on 8 vCPUs (AMD EPYC).", "r²SCAN relaxations and elastic bands of a clean wall in our DFT code, with starts or steps proposed by the learned potential PET-MAD and a rough term for long-range fields (120 atoms): 3,125 s on 16 vCPUs (AMD EPYC).", "r²SCAN single points in our DFT code, with a search for lower electronic states (120 atoms): 482 s on 16 vCPUs (AMD EPYC).", "PBEsol relaxation of the unit cell in our DFT code, with starts or steps proposed by the learned potential PET-MAD, and its Berry phases, 2 runs (12 atoms): 62 to 103 s each on 8 vCPUs (AMD EPYC).", "PBEsol relaxations and elastic bands of a clean wall in our DFT code, with starts or steps proposed by the learned potential PET-MAD and a rough term for long-range fields (120 atoms): 2,634 s on 16 vCPUs (AMD EPYC).", "PBEsol elastic band in our DFT code, repeated with more images, with starts or steps proposed by the learned potential PET-MAD (120 atoms): 1,491 s on 16 vCPUs (AMD EPYC).", "PBEsol single points in our DFT code, with a search for lower electronic states (120 atoms): 162 s on 16 vCPUs (AMD EPYC)."]}